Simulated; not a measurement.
{"formula": "Al2Si2O7", "space_group": "C2/m", "property": "point defect", "of": {"defect": "interstitial O"}, "method": {"name": "r²SCAN supercell at one k-point, searched from several starting structures in PBEsol, corrected for its size, and set against HSE06's band edges", "program": "VASP 6.6.1, with our DFT code for the band edges and the permittivity, and pydefect 0.10.1 for the correction"}, "notes": ["Charges from +2 to −2 were calculated, in a supercell of 88 atoms whose images lie 9.7 Å apart. There, at one mean-value k-point, away from Γ, VASP relaxed 16 defect structures with PBEsol, and then, with r²SCAN, the best at each charge that the defect held. A relaxation stops, often at its first step in the second functional, once it is predicted to gain under 4 meV more in the first or 8 meV in the second, and that gain is counted. One that runs out of steps may have up to 50 meV left. The size correction (after Kumagai and Oba) uses a static permittivity of 7.7 to 18.7 by axis.", "Each charge's spin was chosen at a k-point that splits degenerate levels, and in PBEsol unless another came close there, so a higher one may be the true one. Only its likeliest places were calculated, so a lower one may have been missed. Only the nearest neighbours are listed, so longer bonds may be left out.", "The remaining notes are on the crystal's structure and ground state.", "The gap in r²SCAN is typically 20 to 30% too narrow, by our tests."], "caution": "Some of these results are doubtful; see the notes after them.", "values": {"stable_charges": null, "transition_levels": null, "formation_energy_with_fermi_level_at_valence_band_top_eV": null, "formation_energy_with_fermi_level_in_mid_gap_eV": null}, "structure": {"cell": {"a": 6.014, "b": 7.963, "c": 4.63, "beta": 104.07}, "sites": [["Al", "4g", 0, 0.3137, 0], ["Si", "4i", 0.233, 0, 0.4004], ["O", "2c", 0, 0, 0.5], ["O", "4i", 0.413, 0, 0.7333], ["O", "8j", 0.2307, 0.1702, 0.2038]], "relaxed_in": "r²SCAN", "starting_structure": "a calculated one from the Open Quantum Materials Database"}, "ground_state": {"method": "r²SCAN", "program": "our DFT code", "energy_above_hull_meV_per_atom": 81, "magnetic_order": "none"}, "notes_on_the_results": {"notes": ["The perfect crystal gains by a distortion that a defect or a carrier set off in another calculation, so it is probably unstable at 0 K, and these numbers are for the undistorted form.", "The band edges are HSE06's, by our DFT code, 7.3 eV apart. Aligned by the mean electrostatic potential, HSE06's valence-band top lies 0.89 eV below r²SCAN's, and its conduction-band bottom 0.18 eV above r²SCAN's, whose gap is 6.23 eV with the supercell's settings. Unless it is said below, a deep level stays put while those edges move, so its depth changes by that edge's shift.", "The defect's levels aren't settled, since at a charge of +1 the whole cell rearranged. Started from the same rearrangement, the perfect supercell gains nothing that matters in PBEsol, so the rearrangement is the defect's own, and reaches too far for this cell.", "The study goes on without counting those runs of the defect, so none of the numbers below is settled. That leaves no calculated state at a charge of +1, though one there may be stable. It may lie far lower, so any formation energy below may be far too high, and any charge beyond those that were calculated is a guess. As the Fermi level rises through the gap, the defect's charge goes from +2 to 0, then −1, then −2. (+2/0) isn't settled: at a charge of +1, a state that holds its electron may be missing. Whatever that state's energy, the charges +2 and 0 cross 1.27 eV above the valence-band top and 6.02 eV below the conduction-band bottom. The charge of 0 may not be stable at all, since the state at a charge of +1 may lie lower. (0/−1) lies 2.74 eV above the valence-band top and 4.56 eV below the conduction-band bottom. (−1/−2) lies 3.74 eV above the valence-band top and 3.55 eV below the conduction-band bottom.", "At a charge of −2, it has 2 Si at 1.82 Å and 1 Al at 1.84 Å. At a charge of −1, with one unpaired electron and 90% of the atoms' spin on two O, it has 1 Si at 1.69 Å, 1 Al at 1.71 Å and 1 O at 2.02 Å, and 3 O atoms have moved 0.7 to 0.8 Å off their sites. At a charge of 0, it has 1 O at 1.50 Å and 1 Al at 1.78 Å. At a charge of +2, it has 2 O at 1.45 to 1.53 Å.", "Formation energy, not settled: 2.27 eV with the Fermi level in mid-gap (0.63 eV at the valence-band top and −4.93 eV at the conduction-band bottom), under the conditions of growth that favour the defect most, with a chemical potential, counted from the element at 0 K, of −1.10 eV for O, in equilibrium with O₂ gas at 1000 K and 1 bar. Under the conditions that favour it least, it costs 3.43 eV more. Where the energy is below zero, the defect would form until it had moved the Fermi level. These energies put the crystal 81 meV per atom above its competing phases of other formulas, so it is taken as level with them, which narrows the chemical potentials' range or fixes them.", "At a charge of −2 the defect can capture a hole from the valence-band top, which frees 3.74 eV. Its luminescence isn't settled, since its levels aren't, so these numbers are only for information. The atoms then move, by 10.7 amu^½ Å in mass-weighted distance, and give 2.20 eV to phonons, so the emission peaks at 1.54 eV. Of that relaxation, 0.46 eV is the correction for the cell's size, mostly for the ions' polarisation beyond it. The motion and its forces are only those within the cell. By the forces that set off that motion, the phonons' mean energy is 34 meV, and so the Huang–Rhys factor is 64. That makes the band 0.65 eV wide at half its height in the cold, and 0.85 eV at 300 K. The two states' parabolas cross 0.27 eV up, which is the classical barrier to capture without light. Any error in HSE06's gap passes into these energies.", "At a charge of 0 at least one starting structure didn't settle, or rearranged the whole cell, and is left out.", "These further numbers aren't settled. A state at a charge of +1 isn't counted, since the whole cell rearranged. If it is counted, then by r²SCAN's own states, at +2, +1, 0, −1 and −2, (+2/+1) lies 0.28 eV above the valence-band top, and (+1/0) lies 2.26 eV above the valence-band top.", "The remaining notes are on the crystal's structure and ground state.", "Another structure of this formula, one from the Materials Project in space group C2/c, lies 73 meV per atom below the crystal."], "on_the_method": {"known_error": "This sort of defect wasn't checked systematically, but donors' levels deeper than 0.1 eV were 0.4 eV from measured ones on average, and anion vacancies' 0.6 eV; formation energies were 0.5 eV off for Schottky and Frenkel pairs, nearly all in halides, and a like calculation of neutral oxygen vacancies was 0.8 eV off."}}, "run_times": {"this_property": ["Our DFT code, r²SCAN single point (11 atoms, 80 k-points): 5 s on 4 vCPUs (AMD EPYC).", "Our DFT code, HSE06 single point with band energies (11 atoms, 48 k-points, bands at 1 k-point): 17 s on 16 vCPUs (AMD EPYC).", "Our DFT code, r²SCAN single point with band energies (11 atoms, 192 k-points, bands at 4 k-points): 8 s on 4 vCPUs (AMD EPYC).", "Our DFT code, r²SCAN DFPT Γ-point phonons, permittivity and Born charges with their ground state (11 atoms, 80 k-points, further k-points of its own for the field's response): 12 s on 16 vCPUs (AMD EPYC).", "pydefect, finite-size charge corrections, 17 runs: 2 to 3 s each on 4 vCPUs, summing to 42 s.", "Its runs, timed or not, include those on the perfect crystal, and any on an element, but not those behind its hull of competing phases."]}}